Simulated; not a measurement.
{"formula": "Sr2NdTaO6", "space_group": "P2_1/c", "property": "refractive index and optical absorption", "method": {"name": "r²SCAN by independent particles, moved to HSE06's gap, without excitons, local fields, phonons or spin–orbit coupling", "program": "our DFT code"}, "notes": ["The 4f electrons of Nd are held in the core, so every transition from or to them is missing, and the real crystal can absorb light below these onsets.", "The onsets share the error of HSE06's gap. In our tests on 35 oxides of early transition metals to which it gave over 4 eV, HSE06's gap was always wider than the measured one, mostly an edge of absorption, by 1.0 eV on average.", "The remaining notes are on the crystal's structure and ground state.", "Nd is calculated as trivalent, with its 4f electrons held in the core, so their moment and levels are left out. Its PAW file is pslibrary's, regenerated with an added f projector that was set by agreement with VASP.", "The gap in r²SCAN is usually too narrow, but the 4f levels that are left out, above all Pr's and Tb's, can really lie inside a wide gap, and make the real one narrower still.", "The ground state's values with spin–orbit coupling are our DFT code's without it, plus the changes that VASP finds in r²SCAN, since our DFT code can't add it with our PAW files that hold 4f electrons in the core."], "caution": "Some of these results are doubtful; see the notes after them.", "structure": {"cell": {"a": 5.871, "b": 6.015, "c": 10.203, "beta": 124.82}, "sites": [["Sr", "4e", 0.2604, 0.0443, 0.7487], ["Nd", "2a", 0, 0, 0], ["Ta", "2d", 0.5, 0, 0.5], ["O", "4e", 0.1772, 0.0352, 0.2722], ["O", "4e", 0.2735, 0.6863, 0.0469], ["O", "4e", 0.3732, 0.2729, 0.555]], "relaxed_in": "r²SCAN", "starting_structure": "a measured one from the Crystallography Open Database"}, "values": {"refractive_index_at_long_wavelengths": 1.97, "electronic_permittivity": 3.87, "refractive_index_at_589_nm": 2.0, "refractive_index_at_589_nm_by_polarisation": {"perpendicular to the ab plane": 2.0, "along b": 2.01, "along a": 2.01}, "birefringence_at_long_wavelengths": 0.013, "birefringence_at_589_nm": 0.014, "abbe_number": 37, "onset_of_direct_absorption_at_1_per_μm_eV": 5.59, "onset_above_band_gap_eV": 0.3, "onset_of_direct_absorption_at_10_per_μm_eV": 5.77, "direct_absorption_at_589_nm_per_μm": 0, "efficiency_of_an_ideal_solar_cell_0.5_μm_thick_by_direct_absorption_percent": 0.0}, "ground_state": {"method": "r²SCAN", "program": "our DFT code", "energy_above_hull_meV_per_atom": 0, "magnetic_order_without_4f_moments": "none"}, "notes_on_the_results": {"notes": ["Every transition is moved up by 1.05 eV, which makes the least direct gap 5.44 eV, as in HSE06. The band gap in HSE06 is 5.29 eV, and without phonons nothing is absorbed between the two.", "The transition across r²SCAN's least direct gap, at Γ, is weak: its Kane energy 2|p|²/m is 0.68 eV, as a mean over polarisations. That is summed over the 3 transitions within about 0.03 eV of the lowest. The first transition at that point whose mean Kane energy is 1 eV or more lies 0.17 eV higher.", "Some polarisation reaches 1 per μm at 5.54 eV, and at 5.63 eV all of them do, a spread of 0.09 eV. The first polarisation lies along b and the last perpendicular to the bc plane, 90° apart.", "Up to 12 eV, the mean ε₂, smoothed, has peaks of 5.9 at 7.0 eV and 4.5 at 9.3 eV.", "Spin–orbit coupling, which is left out, narrows the least direct gap by an estimated 0.10 eV, and may move the onsets by as much."], "on_the_method": {"known_error": "We have no test with 4f electrons held in the core, and in our tests on 54 other crystals with direct gaps over 1.2 eV, it missed the refractive index measured below the gap by 3% on average."}}, "run_times": {"this_property": ["Our DFT code, HSE06 single point with band energies (20 atoms, 24 k-points, bands at 8 k-points): 99 s on 16 vCPUs (AMD EPYC).", "Our DFT code, r²SCAN single point with independent-particle optics, 2 runs (20 atoms, 60 k-points): 36 s (1 k-point for the optics, 76 empty bands) and 12 min (103 empty bands) on 4 vCPUs (AMD EPYC).", "Together these used 76 vCPU-minutes."]}}